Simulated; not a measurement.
{"formula": "BaMoO4", "space_group": "I4_1/a", "property": "point defect", "of": {"defect": "Y on Ba's site"}, "method": {"name": "HSE06 supercell at one k-point, with the atoms held where r²SCAN left them after a search in PBEsol, and corrected for its size", "program": "VASP 6.6.1, with our DFT code for the band gap and the permittivities, and pydefect 0.10.1 for the correction", "known_error": "Twenty donors' levels were 0.13 eV from measured ones on average, but the eight deeper than 0.1 eV were 0.3 off and the worst 1.2."}, "notes": ["Charges from +1 to −1 were calculated, in a supercell of 60 atoms whose images lie 10.9 Å apart. There, at one mean-value k-point, away from Γ, VASP relaxed eight defect structures with PBEsol, and then, with r²SCAN, the best at each charge that the defect held. A relaxation stops, often at its first step in the second functional, once it is predicted to gain under 4 meV more in the first or 8 meV in the second, and that gain is counted. One that runs out of steps may have up to 50 meV left. The size correction (after Kumagai and Oba) uses a static permittivity of 8.0 to 10.2 by axis.", "In such a compound of Mo, HSE06's gap may be too wide as well as too narrow, and the levels' depths err with it.", "The remaining notes are on the crystal's structure and ground state.", "In a wide-gap oxide of Ti, V, Nb, Ta, Mo or W, the gap in r²SCAN is typically 0 to 15% below the measured edge of absorption, by our tests."], "caution": "Some of these results are doubtful; see the notes after them.", "structure": {"origin_choice": 2, "cell": {"a": 5.616, "c": 12.758}, "sites": [["Ba", "4a", 0, 0.25, 0.125], ["Mo", "4b", 0, 0.25, 0.625], ["O", "16f", 0.1208, 0.0177, 0.7025]], "relaxed_in": "r²SCAN", "starting_structure": "a measured one from the Crystallography Open Database"}, "values": {"host_band_gap_eV": 5.58, "stable_charges": [1, 0], "further_charges_may_be_stable": true, "transition_levels": [{"charges": "+1/0", "above_valence_band_eV": null, "below_conduction_band_eV": null}]}, "ground_state": {"method": "r²SCAN", "program": "our DFT code", "energy_above_hull_meV_per_atom": 0, "magnetic_order": "none"}, "notes_on_the_results": {"notes": ["VASP then ran HSE06 on two of the defect's structures and on the perfect cell, with the atoms held. Those are the states that were stable in r²SCAN or might become so, and the hybrid hasn't tested any other charge. The valence-band top is the perfect cell's highest level, moved by r²SCAN's step from its k-point to the true top, and the gap of 5.6 eV is HSE06's by our DFT code.", "As the Fermi level rises through the gap, the defect's charge goes from +1 to 0. (+1/0) isn't settled: at a charge of 0, the study in r²SCAN, with self-interaction taken out, traps its electron, and the hybrid binds it less than that study does, and by under 0.6 eV if at all, on a structure from that study. It isn't known whether the defect can turn negative.", "Counting from the valence-band top, the study from r²SCAN's energies, in the same gap, has (+1/0) at 4.29 eV. That study's energy at a charge of 0 isn't plain r²SCAN's, whose self-interaction tends to spread a carrier. The trapped electron's energy is taken from its orbital, as calculated in the same structure without that carrier.", "At a charge of +1, it has 8 O at 2.44 to 2.46 Å, where Ba had 8 O at 2.75 to 2.79 Å.", "With self-interaction taken out, the study in r²SCAN traps an electron 1.29 eV from the conduction-band bottom, at a charge of 0. Methods can differ by half an eV or more on such a carrier, even on one structure.", "These further numbers aren't settled. A state at a charge of 0 isn't counted, since a carrier is bound less than in r²SCAN with its self-interaction taken out. If it is counted, then by HSE06's own states, at +1 and 0, (+1/0) lies 0.59 eV below the conduction-band bottom.", "Places off the site weren't searched at a charge of +1, and so small an ion may lie lower at one. Only the nearest neighbours are listed, so longer bonds may be left out.", "No starting structure put a second electron into the first one's distortion, so a state with two may lie lower than any here, which would deepen its level or add one.", "The remaining notes are on the crystal's structure and ground state.", "Learned potentials relaxed some other structures of this formula and put them higher, and DFT didn't calculate them, so one may still be lower."]}, "run_times": {"this_property": ["Our DFT code, r²SCAN single point (12 atoms, 4×4×4 k-mesh): 4 s on 4 vCPUs (AMD EPYC).", "Our DFT code, HSE06 single point with band energies (12 atoms, 32 k-points, bands at 1 k-point): 16 s on 16 vCPUs (AMD EPYC).", "Our DFT code, r²SCAN single point with band energies (12 atoms, 5×5×5 k-mesh, bands at 4 k-points): 7 s on 4 vCPUs (Intel Xeon).", "Our DFT code, r²SCAN DFPT Γ-point phonons, permittivity and Born charges with their ground state (12 atoms, 4×4×4 k-mesh, 4×4×4 k-mesh for the density and further k-points of its own for the field's response): 12 s on 16 vCPUs (AMD EPYC).", "pydefect, finite-size charge corrections, 16 runs: 1 to 3 s each on 4 vCPUs, summing to 37 s.", "Its runs, timed or not, include those on the perfect crystal, and the semilocal search for the defect's structures."]}}